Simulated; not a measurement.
{"formula": "Ta5Mn", "space_group": "C2/m", "property": "magnetic ground state among collinear orders", "method": {"name": "r²SCAN", "program": "dft", "known_error": "On metals of V to Ni other than oxides and halides in our tests, it told rightly whether a magnet has a net moment or is an antiferromagnet in 82 of 96, made strong magnets' net moments 14% too large on average, and gave moments to 13 of 22 that have no magnetic order. Its competing phases and elements may have used any of our builds. Put on one zero, their energies agreed within 0.13 meV per atom in nine of ten, but about one magnetic run in fifty ended in another state."}, "notes": ["The values leave out spin–orbit coupling."], "caution": "Some of these results are doubtful; see the notes after them.", "structure": {"cell": {"a": 10.3, "b": 3.18, "c": 6.495, "beta": 108.78}, "sites": [["Ta", "2a", 0, 0, 0], ["Ta", "4i", 0.3382, 0, 0.1818], ["Ta", "4i", 0.3434, 0, 0.6588], ["Mn", "2c", 0, 0, 0.5]], "relaxed_in": "r²SCAN", "starting_structure": "a calculated one from the Alexandria database"}, "values": {"magnetic_order": "none", "kind_of_order_is_decided_in_this_method": true, "net_moment_μB_per_formula_unit": 0.0}, "ground_state": {"method": "r²SCAN", "program": "dft", "energy_above_hull_meV_per_atom": 69}, "notes_on_the_results": {"notes": ["Another structure of this formula, one from Alexandria in space group P4/mmm, lies 16 meV per atom below the crystal.", "This is the lowest state found from 12 collinear starts. With the two compared states relaxed and with the full k-points, the best magnetic state is antiferromagnetic, with moments of up to 2.4 μB, and lies 98 meV per Mn higher."]}}